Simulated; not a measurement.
{"material": "GaN with Hf on 6.25% of the cation sites and compensating vacancies on 2.08% of the cation sites, stress-free", "wanted": "its permittivity, stiffness and piezoelectric constants", "series": ["Wurtzites with 3 Hf on cation sites and 1 cation vacancy, in a cell of 48 formula units, stress-free: the host changes", "GaN with 3 X on cation sites and 1 cation vacancy, in a cell of 48 formula units, stress-free: the element X changes", "GaN with 3n Hf on cation sites and n cation vacancies, in a cell of 48 formula units, stress-free: the number n changes"], "method": "Plane-wave PAW DFT in our DFT code, at 0 K, in a neutral periodic cell of 48 formula units, Ga44Hf3N48, with a smooth cutoff centred at 570 eV (510 in HSE06). Structures were searched with the learned potential PET-MAD, and relaxed on the forces of r²SCAN+rVV10. The cations are in one fixed quasi-random arrangement. Vacancies and guest anions are on the lowest sites that a search of the stress-free phase found. The cell's a and c are relaxed, and it keeps its hexagonal shape. Values in r²SCAN, PBEsol, LDA and HSE06 are each relaxed again in that functional, on its own lattice. Gaps are between the last filled and the first empty level on four k-points that include Γ, after a search for lower electronic states. Optical permittivities and Born charges are by perturbation theory, on k-points that our DFT code refines. The ions' harmonic response, the stiffness and the Berry phases are by finite differences on a shifted 2×2×2 k-mesh, and in HSE06 on those four points.", "definitions": "Permittivities are relative and at fixed strain, stiffnesses are at fixed field, and piezoelectric constants are the proper ones. All are those of one domain, with no part from moving walls, hopping defects or a change of phase. Axis 3 is c, from a cation to the anion that it bonds along c, and the tensors are averaged about it. d33f = e33/C33 and e31f = e31 − e33·C13/C33 are a clamped film's, kt² = e33²/(e33² + ε₀·ε33·C33), and the sound speed is the longitudinal one at open circuit. The effective polar frequency is that at which one vibration with all the Born charges' strength would give the ions' part of the permittivity. The shifts are means along axis 3, for a field or a strain along it, and linearity is tested only there. Coordinations are Hoppe's effective ones.", "known_errors": ["Mean errors of r²SCAN+rVV10 against measurements at room temperature, with marks that were set beforehand: undoped wurtzites' stiffness, 5% on 15 values (mark 10%); undoped wurtzites' piezoelectric constants, 17% on 6 values (mark 20%); undoped wurtzites' static permittivity, 8% on 5 values (mark 15%); d33 in wurtzite alloys other than AlScN, 57% on 4 values (mark 30%), which misses; their gain in d33, 37% on 6 changes with doping (mark 50%); wurtzites' optical permittivity, 12% on 11 values (mark 10%) and 37% on 5 changes with doping (mark 50%), which misses.", "For GaN alone, the sizes were off by these amounts: static permittivity +0 to +1% (2 values); stiffness −2 to +5% (5 values); optical permittivity +1% (1 value).", "Most alloys' measured values are films' or resonators', and laboratories differ by up to about half, so that error may not all be the method's. Strained films, GaN's piezoelectric constants and hosts other than AlN, GaN and ZnO weren't checked against measurements.", "Against denser k-meshes, in three alloys, the semilocal permittivities, stiffnesses and e33 moved by 0.2% at most, and the shears' e by under 2%.", "In 8 polar cells VASP, along our DFT code's patterns of shifts, differed on average by 12.6% in the ions' part of ε33, 1.2% in e33 and 0.3% in C33.", "In 12 nitride alloys, the standard deviation between two or three quasi-random arrangements was 0 to 8% in e33, 1 to 12% in d33f and 0 to 5% in ε33."], "phases": {"wurtzite": {"static_permittivity_33": {"r²SCAN+rVV10": 11.31, "r²SCAN": 11.38, "PBEsol": 12.0, "LDA": 11.54, "HSE06": 10.99}, "static_permittivity_11": {"r²SCAN+rVV10": 9.95, "r²SCAN": 10.01, "PBEsol": 10.56, "LDA": 10.19, "HSE06": 9.66}, "optical_permittivity_33": {"r²SCAN+rVV10": 5.67, "r²SCAN": 5.65, "PBEsol": 6.18, "LDA": 6.0, "HSE06": 5.32}, "optical_permittivity_11": {"r²SCAN+rVV10": 5.5, "r²SCAN": 5.49, "PBEsol": 5.99, "LDA": 5.82, "HSE06": 5.18}, "e33_C_per_m2": {"r²SCAN+rVV10": 0.93, "r²SCAN": 0.85, "PBEsol": 0.89, "LDA": 0.95, "HSE06": 0.9}, "e31_C_per_m2": {"r²SCAN+rVV10": -0.4, "r²SCAN": -0.37, "PBEsol": -0.38, "LDA": -0.42, "HSE06": -0.37}, "e15_C_per_m2": {"r²SCAN+rVV10": -0.3, "r²SCAN": -0.27, "PBEsol": -0.29, "LDA": -0.31, "HSE06": -0.28}, "d33_pm_per_V": {"r²SCAN+rVV10": 3.6, "r²SCAN": 3.3, "PBEsol": 3.6, "LDA": 3.7, "HSE06": 3.4}, "d31_pm_per_V": {"r²SCAN+rVV10": -1.6, "r²SCAN": -1.5, "PBEsol": -1.7, "LDA": -1.7, "HSE06": -1.5}, "d15_pm_per_V": {"r²SCAN+rVV10": -3.4, "r²SCAN": -3.1, "PBEsol": -3.5, "LDA": -3.6, "HSE06": -3.1}, "d33f_pm_per_V": {"r²SCAN+rVV10": 2.64, "r²SCAN": 2.45, "PBEsol": 2.67, "LDA": 2.68, "HSE06": 2.56}, "e31f_C_per_m2": {"r²SCAN+rVV10": -0.66, "r²SCAN": -0.6, "PBEsol": -0.64, "LDA": -0.69, "HSE06": -0.62}, "thickness_coupling_kt2_percent": {"r²SCAN+rVV10": 2.4, "r²SCAN": 2.0, "PBEsol": 2.2, "LDA": 2.4, "HSE06": 2.3}, "C33_GPa": {"r²SCAN+rVV10": 351, "r²SCAN": 348, "PBEsol": 331, "LDA": 354, "HSE06": 350}, "C11_GPa": {"r²SCAN+rVV10": 331, "r²SCAN": 328, "PBEsol": 312, "LDA": 331, "HSE06": 334}, "C12_GPa": {"r²SCAN+rVV10": 135, "r²SCAN": 130, "PBEsol": 126, "LDA": 136, "HSE06": 131}, "C13_GPa": {"r²SCAN+rVV10": 100, "r²SCAN": 97, "PBEsol": 95, "LDA": 103, "HSE06": 99}, "C44_GPa": {"r²SCAN+rVV10": 88, "r²SCAN": 89, "PBEsol": 82, "LDA": 86, "HSE06": 91}, "sound_speed_along_c_km_per_s": {"r²SCAN+rVV10": 7.49, "r²SCAN": 7.47, "PBEsol": 7.29, "LDA": 7.44, "HSE06": 7.5}, "gap_eV": {"r²SCAN+rVV10": 1.35, "r²SCAN": 1.34, "PBEsol": 0.91, "LDA": 1.1, "HSE06": 2.2}, "lattice_constants_A": {"r²SCAN+rVV10": [3.205, 5.188], "r²SCAN": [3.212, 5.2], "PBEsol": [3.21, 5.199], "LDA": [3.18, 5.154], "HSE06": [3.214, 5.194]}, "what_explains_them_in_r²SCAN+rVV10": {"c_over_a": 1.619, "mean_u": 0.3812, "least_and_most_buckling_of_a_column_A": [0.11, 0.67], "volume_per_cation_site_A3": 23.08, "density_g_per_cm3": 6.41, "by_element": {"Ga": {"coordination": 4.0, "bond_A": 1.946, "bader_charge_e": 1.66, "born_charge_11_33_e": [2.66, 2.78], "shift_against_N_pm_per_MV_per_cm": 0.25, "shift_against_N_pm_per_percent_of_strain": 0.85}, "Hf": {"coordination": 4.2, "bond_A": 2.055, "bader_charge_e": 2.36, "born_charge_11_33_e": [3.5, 4.09], "shift_against_N_pm_per_MV_per_cm": 0.35, "shift_against_N_pm_per_percent_of_strain": 1.78}, "N": {"coordination": 3.9, "bond_A": 1.951, "bader_charge_e": -1.67, "born_charge_11_33_e": [-2.66, -2.81]}}, "largest_shear_stress_that_the_held_shape_leaves_GPa": 0.3, "vacancies'_and_guest_anions'_sites": [{"what": "cation vacancy", "bonded_sites": ["N", "N", "N", "N"], "nearest_dopant_A": 3.2}], "effective_polar_frequency_11_33_per_cm": [540, 505], "ions'_part_of_the_permittivity_33": {"linear": 5.64, "between fields of ±1 MV/cm": 5.64}, "with_the_ions_clamped": {"e33_C_per_m2": -0.86, "C33_GPa": 442}, "ions'_part_of_e33_C_per_m2": {"linear": 1.79, "between strains of ±0.5%": 1.79}}, "second_code": {"method": "VASP 6.6.1, in r²SCAN+rVV10 at 600 eV on a shifted 2×2×2 k-mesh, from its own forces, stresses and Berry phases at our DFT code's structure, with the ions free only along our DFT code's patterns of shifts", "ions'_part_of_the_permittivity_33": {"our DFT code": 5.64, "VASP": 5.58}, "e33_C_per_m2": {"our DFT code": 0.93, "VASP": 0.98}, "C33_GPa": {"our DFT code": 351, "VASP": 351}}}}, "changes": {"from": "GaN, stress-free", "the wurtzite phase's static permittivity along c": {"r²SCAN+rVV10": 0.77, "r²SCAN": 0.75, "PBEsol": 0.81, "LDA": 0.84, "HSE06": 0.71, "methods_agree_on_the_sign": "yes"}, "the wurtzite phase's e33, in C/m²": {"r²SCAN+rVV10": 0.14, "r²SCAN": 0.12, "PBEsol": 0.14, "LDA": 0.14, "HSE06": 0.13, "methods_agree_on_the_sign": "yes"}, "the wurtzite phase's d33 with its plane clamped, in pm/V": {"r²SCAN+rVV10": 0.68, "r²SCAN": 0.63, "PBEsol": 0.71, "LDA": 0.7, "HSE06": 0.64, "methods_agree_on_the_sign": "yes"}, "the wurtzite phase's thickness coupling kt², in %": {"r²SCAN+rVV10": 0.8, "r²SCAN": 0.6, "PBEsol": 0.7, "LDA": 0.7, "HSE06": 0.7, "methods_agree_on_the_sign": "yes"}, "the wurtzite phase's C33, in GPa": {"r²SCAN+rVV10": -53, "r²SCAN": -51, "PBEsol": -51, "LDA": -55, "HSE06": -51, "methods_agree_on_the_sign": "yes"}}, "r²SCAN+rVV10_structure_of_the_wurtzite_phase": {"cell_A": [[9.615, 0.0, 0.0], [0.0, 11.102, 0.0], [0.0, 0.0, 10.377]], "fractional_positions": {"Ga": "0.9998 0.0007 0.9998; 0.1660 0.2515 0.0009; 0.0022 0.1668 0.2515; 0.1655 0.4182 0.2501; 0.9961 0.9998 0.5035; 0.1640 0.2542 0.5022; 0.0016 0.1668 0.7511; 0.1627 0.4198 0.7510; 0.9995 0.5009 0.9996; 0.1653 0.7485 0.9988; 0.0034 0.6666 0.2523; 0.1634 0.9144 0.2465; 0.9985 0.5001 0.5012; 0.1622 0.7452 0.5042; 0.9914 0.6682 0.7480; 0.1620 0.9142 0.7531; 0.3329 0.9995 0.0006; 0.5012 0.2475 0.0036; 0.3309 0.1692 0.2479; 0.4977 0.4123 0.2534; 0.5034 0.2516 0.4994; 0.3304 0.1671 0.7550; 0.3319 0.5020 0.0033; 0.4967 0.7508 0.9945; 0.3284 0.6685 0.2523; 0.5001 0.9207 0.2479; 0.3294 0.5029 0.4962; 0.5045 0.7447 0.5059; 0.3313 0.6734 0.7476; 0.5049 0.9114 0.7514; 0.6682 0.9995 0.9994; 0.8350 0.2490 0.0001; 0.6685 0.1659 0.2508; 0.8379 0.4104 0.2521; 0.6719 0.0000 0.5018; 0.8345 0.2501 0.5026; 0.6704 0.1637 0.7506; 0.8358 0.4168 0.7488; 0.6709 0.4962 0.0004; 0.8365 0.7521 0.9944; 0.8374 0.9216 0.2519; 0.6717 0.5024 0.4991; 0.8315 0.7495 0.5061; 0.8334 0.9124 0.7480", "Hf": "0.3337 0.9974 0.5007; 0.5011 0.4212 0.7465; 0.6672 0.6673 0.2239", "N": "0.0022 0.0029 0.1883; 0.1661 0.2525 0.1892; 0.0016 0.1664 0.4401; 0.1648 0.4176 0.4379; 0.0017 0.0030 0.6904; 0.1676 0.2529 0.6905; 0.0018 0.1671 0.9395; 0.1675 0.4176 0.9398; 0.9991 0.5003 0.1883; 0.1657 0.7493 0.1873; 0.9986 0.6644 0.4386; 0.1590 0.9118 0.4365; 0.9997 0.5000 0.6888; 0.1618 0.7504 0.6907; 0.0001 0.6657 0.9378; 0.1664 0.9162 0.9414; 0.3307 0.0021 0.1922; 0.4997 0.2471 0.1912; 0.3326 0.1728 0.4379; 0.4987 0.4179 0.4421; 0.3305 0.0022 0.6966; 0.4991 0.2421 0.6883; 0.3331 0.1674 0.9425; 0.5003 0.4159 0.9457; 0.3342 0.5007 0.1912; 0.4848 0.7582 0.1884; 0.3315 0.6682 0.4382; 0.5091 0.9145 0.4358; 0.3233 0.5062 0.6840; 0.4834 0.7580 0.6837; 0.3318 0.6659 0.9377; 0.5002 0.9182 0.9400; 0.6681 0.0003 0.1881; 0.8357 0.2462 0.1887; 0.6678 0.1669 0.4394; 0.8360 0.4142 0.4381; 0.6673 0.0000 0.6892; 0.8361 0.2475 0.6903; 0.6672 0.1669 0.9396; 0.8355 0.4147 0.9384; 0.6680 0.4834 0.1922; 0.8485 0.7591 0.1889; 0.6677 0.6662 0.4309; 0.8340 0.9180 0.4383; 0.6742 0.4855 0.6799; 0.8420 0.7565 0.6851; 0.6668 0.6657 0.9963; 0.8342 0.9186 0.9379"}}, "run_times": ["one phase's search with PET-MAD, and its r²SCAN+rVV10 relaxations in our DFT code, 2 runs (95 atoms): 528 to 550 s each on 8 vCPUs (AMD EPYC).", "r²SCAN+rVV10 relaxations and responses to fields and strains, for 1 phase, in our DFT code (95 atoms): 145 s on one H200.", "the phases relaxed again in r²SCAN, in our DFT code, with steps from PET-MAD (95 atoms): 100 s on 8 vCPUs (AMD EPYC).", "r²SCAN relaxations and responses to fields and strains, for 1 phase, in our DFT code (95 atoms): 96 s on one H200.", "the phases relaxed again in PBEsol, in our DFT code, with steps from PET-MAD (95 atoms): 53 s on 8 vCPUs (AMD EPYC).", "PBEsol relaxations and responses to fields and strains, for 1 phase, in our DFT code (95 atoms): 99 s on one H200.", "the phases relaxed again in LDA, in our DFT code, with steps from PET-MAD (95 atoms): 56 s on 8 vCPUs (AMD EPYC).", "LDA relaxations and responses to fields and strains, for 1 phase, in our DFT code (95 atoms): 70 s on one H200.", "HSE06 relaxations and responses to fields and strains, for 1 phase, in our DFT code (95 atoms): 228 s on one H200."]}